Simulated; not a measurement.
{"formula": "Cu3VTe3Se", "space_group": "R3m", "property": "relaxed structure and formation energy", "method": {"name": "r²SCAN", "program": "dft", "known_error": "On compounds other than oxides and halides in our tests, it missed measured formation enthalpies by 0.06 eV per atom and volumes by 1.6% on average. Its competing phases and elements may have used any of our builds. Put on one zero, their energies agreed within 0.13 meV per atom in nine of ten, but about one magnetic run in fifty ended in another state."}, "notes": ["A learned potential took the relaxation's first steps, and DFT finished it. No distortion of lower symmetry was looked for, except any that an order of spins or orbitals brings, so the crystal may be unstable against one.", "The values with spin–orbit coupling rest on a further run, with no atom moved. All the others leave it out.", "The hull is built from a list of measured and predicted phases of these elements, in the same method. Most of those were relaxed by a learned potential and then loosely by DFT, which in a few left the potential's cell as it was.", "In our tests the cohesive energies of 22 transition metals missed by 0.4 eV per atom on average, and a compound carries its elements' errors in proportion.", "The formation energy is relative to fcc Cu, bcc V, trigonal Te and trigonal Se.", "Our list of phases has no other structure of this formula, so none was compared.", "The relaxed crystal is itself among the listed phases, one from the Materials Project.", "r²SCAN puts Cu's and Ag's filled d levels too high, so such a compound's gap is typically 0.6 to 1.1 eV too narrow, and can close."], "caution": "Some of these results are doubtful; see the notes after them.", "structure": {"cell": {"a": 8.174, "c": 10.265}, "sites": [["Cu", "9b", 0.1638, 0.8362, 0], ["V", "3a", 0, 0, 0.1662], ["Te", "9b", 0.1704, 0.8296, 0.2496], ["Se", "3a", 0, 0, 0.9379]], "relaxed_in": "r²SCAN", "before_relaxation": {"source": "a calculated one from the Materials Project", "space_group": "R3m", "cell": {"a": 8.165, "c": 10.259}, "sites": [["Cu", "9b", 0.1636, 0.8364, 0], ["V", "3a", 0, 0, 0.1656], ["Te", "9b", 0.1706, 0.8294, 0.2491], ["Se", "3a", 0, 0, 0.9367]]}}, "values": {"formation_energy_eV_per_atom": -0.37, "energy_above_hull_meV_per_atom": 2, "cohesive_energy_eV_per_atom": 3.58, "band_gap_eV": 0.65, "gap_is_direct": false, "least_direct_gap_eV": 1.08, "density_g_per_cm3": 5.9, "volume_Å3_per_atom": 24.75, "magnetic_order": "none", "formation_energy_with_spin_orbit_eV_per_atom": -0.364, "band_gap_with_spin_orbit_eV": 0.61, "least_direct_gap_with_spin_orbit_eV": 1.07, "dimensions_of_bonding": 3, "is_polar": true, "nearest_neighbours_Å": {"V–Se": 2.34, "Cu–Se": 2.4, "Cu–Te": 2.56}, "neighbours": {"Cu": "1 Se at 2.40 Å, 3 Te at 2.56 Å and 2 V at 2.88 and 2.95 Å [CuSeTe₃ tetrahedron]", "V": "1 Se at 2.34 Å, 3 Te at 2.56 Å and 6 Cu (3 at 2.88 and 3 at 2.95 Å) [VSeTe₃ tetrahedron]", "Te": "3 Cu at 2.56 Å and 1 V at 2.56 Å", "Se": "1 V at 2.34 Å and 3 Cu at 2.40 Å"}, "lowest_mixture_of_other_formulas": [{"formula": "Cu3VTe4", "space_group": "P-43m", "share_of_atoms": 0.75, "formation_energy_eV_per_atom": -0.304, "structure_is_from": "the Materials Project"}, {"formula": "Cu3VSe4", "space_group": "P-43m", "share_of_atoms": 0.25, "formation_energy_eV_per_atom": -0.576, "structure_is_from": "the Materials Project"}], "energy_above_that_mixture_meV_per_atom": 2}, "notes_on_the_results": {"notes": ["With a gap as narrow as this crystal's, r²SCAN can put the wrong valley lowest, as it does in Ge.", "Through its 3 Te and 1 Se, Cu shares edges with 2 V, and corners with 8 Cu (Cu–Se/Te–Cu 109 to 113°). Through its 3 Te and 1 Se, V shares edges with 6 Cu.", "No lower state came from starting with parallel spins.", "The band gap is indirect, from the zone-boundary point k = (0, 0, 1.5) to the zone-boundary point k = (0.5, 0, 0.5). The least direct gap lies at a point near k = (0, 0.39, 1.11). Here k is in the reciprocal axes of the conventional cell."]}, "run_times": {"relaxation_and_ground_state": ["r²SCAN single point, 6 runs (8 atoms): from 7 s (54 k-points, light settings) to 26 s (54 k-points, spin-polarised, light settings) on 4 vCPUs, summing to 86 s.", "r²SCAN relaxation (8 atoms, 108 k-points, 5 steps): 18 s on 4 vCPUs (Intel Xeon 6975P-C).", "r²SCAN single point with band energies, 2 runs (8 atoms, 108 k-points): 24 s (bands at 47 k-points) and 28 s (bands at 102 k-points) on 4 vCPUs (AMD EPYC).", "r²SCAN+SOC single point with band energies (8 atoms, 54 k-points, bands at 10 k-points): 34 s on 4 vCPUs (AMD EPYC).", "Together these used 13 vCPU-minutes."]}}